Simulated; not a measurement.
{"formula": "NaCm(SO4)2", "space_group": "P-1", "property": "band gap", "method": {"name": "HSE06, without phonons or spin–orbit coupling, but for the values that name the coupling", "program": "dft", "known_error": "We have no test on such magnets, and in our tests on four magnetic dioxides of actinides HSE06 missed the measured gap by 0.3 eV on average."}, "notes": ["That is with the moments along c, and is only an estimate, since a magnet's band edges may be other states in the two methods.", "Coordinates of k are in the reciprocal axes of the conventional cell.", "The remaining notes are on the crystal's structure and ground state.", "Nearly all the compounds of Cm from which the hull is built are copies of like elements' compounds, so a missing competing phase is likelier than usual.", "r²SCAN can choose the wrong magnetic order, or give one to a crystal that really has none."], "caution": "The crystal's structure or ground state is in some doubt; see the notes after the results.", "values": {"band_gap_eV": 6.97, "gap_type": "direct", "valence_top_at": "zone-boundary point k = (0.5, −0.5, 0)", "conduction_bottom_at": "zone-boundary point k = (0.5, −0.5, 0)", "least_direct_gap_eV": 6.97, "band_gap_with_spin_orbit_eV": 6.22}, "structure": {"cell": {"a": 6.307, "b": 6.922, "c": 7.102, "alpha": 99.13, "beta": 96.22, "gamma": 90.67}, "sites": [["Na", "2i", 0.0598, 0.1929, 0.2864], ["Cm", "2i", 0.3615, 0.6949, 0.2045], ["S", "2i", 0.1321, 0.3171, 0.7855], ["S", "2i", 0.4362, 0.7868, 0.7141], ["O", "2i", 0.0017, 0.16, 0.8413], ["O", "2i", 0.0178, 0.5267, 0.2489], ["O", "2i", 0.2465, 0.2445, 0.6199], ["O", "2i", 0.2863, 0.7917, 0.5392], ["O", "2i", 0.303, 0.3925, 0.9443], ["O", "2i", 0.3108, 0.7941, 0.8789], ["O", "2i", 0.4106, 0.0442, 0.2538], ["O", "2i", 0.4394, 0.3923, 0.3125]], "relaxed_in": "r²SCAN", "starting_structure": "a guess, made by putting other elements into another crystal's structure, with its cell estimated from like compounds, by learned potentials and a fit to DFT's volumes"}, "ground_state": {"method": "r²SCAN", "program": "dft", "energy_above_hull_meV_per_atom": 0, "band_gap_eV": 4.6, "band_gap_with_spin_orbit_eV": 3.85, "magnetic_order": "antiferromagnetic", "kind_of_order_is_decided_in_this_method": false}, "notes_on_the_results": {"notes": ["The conduction bands are as low at a point near k = (0.33, 0.33, 0), to within 0.01 eV.", "The gap with spin–orbit coupling is HSE06's, less the 0.75 eV that the coupling takes from the gap in r²SCAN on this structure.", "The remaining notes are on the crystal's structure and ground state.", "The magnetic order is undecided, since the lowest states are too close to rank with confidence.", "The gap depends on the order: in r²SCAN and on the same k-points, another state, with a net moment of 7.0 μB per formula unit, has a gap that is 0.17 eV narrower."]}, "run_times": {"this_property": ["HSE06 single point with band energies (24 atoms, 3×3×3 k-mesh, bands at 10 k-points, spin-polarised): 15 min on 16 vCPUs (Intel Xeon)."]}}